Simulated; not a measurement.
{"property": "binding energies and charge levels of a defect pair", "host": "4H-SiC", "formula": "SiC", "space_group": "P6_3mc", "defect": "Al on a site of Si next to vanadium (V, which isn't a vacancy) on a site of Si", "symbol": "Al_Si–V_Si", "method": "The defects' values and the gaps are calculated by DFT, and not measured. The main ones are the hybrid HSE06's, with r²SCAN's beside them where those were obtained. The program is the DFT code, a plane-wave PAW code, at 420 eV, with one mean-value k-point in each supercell. In every functional the cell is held at r²SCAN's lattice, and the host's sites and the distances between them are r²SCAN's. At each charge r²SCAN relaxed many starts in the small cell (sites, bonds made or broken, spins and random moves), and the best of those in the main cell. HSE06 then relaxed the best few at the charges that might be stable, with further starts where a carrier might settle on one atom. In the main cell the lowest states' energies add r²SCAN's change from that k-point to a 2×2×2 mesh. Charged cells have Kumagai and Oba's correction (Phys. Rev. B 89, 195205), by our own code, with the static permittivity. Band edges are the perfect crystal's in the same functional, a hybrid's from a coarse mesh plus r²SCAN's change to a fine one, and they aren't shifted to the measured gap. As a check of the size, r²SCAN's lowest structures were relaxed again in the large cell. There is no spin–orbit coupling, dispersion term or vibrational energy. Each run's spin is collinear and fixed. Open shells with no net spin were tried only on dangling bonds in a covalent crystal, or where some moments had turned over by themselves. Holes on separate anions were mostly tried only with parallel spins, so their net spin is undecided.", "known_error": "Against 60 measured levels of pairs, most of them in Si and none a deep one in an oxide, this method's HSE06 missed by 0.09 eV on average and by at most 0.42, so close levels or spins may be in the wrong order, and 14 of the 60 came out metastable or at or beyond a band's edge. Against 18 measured binding energies HSE06 missed by 0.21 eV on average and by at most 0.74, nearly always binding too strongly. Other functionals' values weren't checked against measurements. Levels in wide-gap oxides and nitrides are probably less sure, since they move with the share of exact exchange. The large cell moved about 95% of r²SCAN's levels and bindings by 0.09 eV or less, though it tends to move a layered host's further. Searching 61 defects again, with three times the random moves, found a lower state in HSE06 for 5 of them, by 0.2 to 0.5 eV, and at 7 of 183 stable charges.", "definitions": "The two parts are nearest neighbours of their kinds of site, and an interstitial lies beside its partner or on an atom beside it. A binding energy is the separate parts' energy less the pair's, so it's positive where they attract. At a fixed charge the parts share it in the cheapest way that their counted states allow, which may leave a hole (h⁺) or an electron (e⁻) to the crystal. At a given Fermi level each has its own stable charge, and electrons come and go at that level. A neutral defect is the lowest of its neutral state and its charged ones with their carriers given to the crystal, at the band's edge or self-trapped. Each charge has the lowest sites, shape and spin that were found for it, so a level may join states on unlike sites. Levels are thermodynamic. Stable charges, structures and unlabelled values are HSE06's. A level at or just beyond an edge is of a localised state, and may lie inside the real gap, above all where HSE06's is too narrow. Another functional's values are for the same charges, from its own valence band, and may lie outside its own gap. They're left out where no such state was obtained in it, or its lowest isn't counted. A state isn't counted if a carrier has over 30% of its weight spread on the far half of the atoms, so shallow, hydrogen-like levels are missing, and such a donor or acceptor shows as charged across the gap. Nor is one in which the host breaks down at an extreme charge, by joining its anions with more holes than the parts bring or by further atoms leaving their sites, though most that have a milder charge's shape do count, as do most pairs with v_O at +2. Such states weren't searched in full. A state's energy is its cell's less the perfect cell's, with its electrons exchanged at the valence band's top and no reservoir for its atoms. Its nearest atoms are in Å from its middle. An atom's moment is the spin in its share of the cell, which can be a neighbour's dangling bond's. A small v is a vacancy.", "notes_with_values_in_HSE06_unless_they_name_another_method": [], "band_gap_eV": {"HSE06": 3.14, "r2SCAN": 2.6}, "binding_energies": {"at_fixed_charge": [{"reaction": "Al_Si(-1) + V_Si(+1) → Al_Si–V_Si(0)", "binding_eV": {"HSE06": 0.61, "r2SCAN": 0.6, "r2SCAN_in_the_large_cell": 0.59}}, {"reaction": "Al_Si(-1) + V_Si(0) → Al_Si–V_Si(-1)", "binding_eV": {"HSE06": 0.14, "r2SCAN": 0.14, "r2SCAN_in_the_large_cell": 0.14}}, {"reaction": "Al_Si(-1) + V_Si(-1) → Al_Si–V_Si(-2)", "binding_eV": {"HSE06": -0.47, "r2SCAN": -0.46, "r2SCAN_in_the_large_cell": -0.44}}], "by_fermi_level_in_HSE06": [{"fermi_level": "the valence band's top", "reaction": "Al_Si(0) + V_Si(+1) + e⁻ → Al_Si–V_Si(0)", "binding_eV": {"HSE06": 0.45}}, {"fermi_level": "mid-gap", "reaction": "Al_Si(-1) + V_Si(0) → Al_Si–V_Si(-1)", "binding_eV": {"HSE06": 0.14}}, {"fermi_level": "the conduction band's bottom", "reaction": "Al_Si(-1) + V_Si(-1) → Al_Si–V_Si(-2)", "binding_eV": {"HSE06": -0.47}}], "between_neutral_defects_in_HSE06": {"binding_eV": {"HSE06": 1.53}, "with_their_carriers_in_the_crystal": []}, "further_apart_in_r2SCAN": {"charge": 0, "about": "Some pairings beyond nearest neighbours, on the nearest pair's kinds of site, each relaxed once at its spin, with no search. A negative energy means that it's bound more strongly.", "pairings": [{"sites_apart_Å": 4.36, "energy_above_the_nearest_pair_eV": {"r2SCAN": 0.25}}, {"sites_apart_Å": 4.36, "energy_above_the_nearest_pair_eV": {"r2SCAN": 0.26}}]}}, "stable_charges_in_HSE06": [0, -1, -2], "charge_transition_levels": [{"transition": "(0/-1)", "above_valence_band_eV": {"HSE06": 1.55, "r2SCAN": 1.45, "r2SCAN_in_the_large_cell": 1.44}, "below_conduction_band_in_HSE06_eV": 1.59}, {"transition": "(-1/-2)", "above_valence_band_eV": {"HSE06": 2.57, "r2SCAN": 2.36, "r2SCAN_in_the_large_cell": 2.34}, "below_conduction_band_in_HSE06_eV": 0.57}], "parts_alone": {"Al_Si": {"stable_charges_in_HSE06": [0, -1], "charge_transition_levels": [{"transition": "(0/-1)", "above_valence_band_eV": {"HSE06": 0.16}, "below_conduction_band_in_HSE06_eV": 2.98}]}, "V_Si": {"stable_charges_in_HSE06": [1, 0, -1], "charge_transition_levels": [{"transition": "(+1/0)", "above_valence_band_eV": {"HSE06": 1.08, "r2SCAN": 0.99, "r2SCAN_in_the_large_cell": 0.99}, "below_conduction_band_in_HSE06_eV": 2.06}, {"transition": "(0/-1)", "above_valence_band_eV": {"HSE06": 1.96, "r2SCAN": 1.76, "r2SCAN_in_the_large_cell": 1.76}, "below_conduction_band_in_HSE06_eV": 1.18}]}}, "states": [{"method": "HSE06, with r²SCAN's change to the finer mesh in its energy", "charge": 0, "stable_for_fermi_levels_eV": [0.0, 1.55], "net_spin_μB": 0, "structure": "One Al lies on a 4-fold site of Si, with 4 C at 1.96 to 2.04 Å. One V lies on a 4-fold site of Si, with 4 C at 1.86 to 1.93 Å. Those two atoms are 3.11 Å apart.", "energy_eV": {"HSE06": -2173.653}, "of_which_Kumagai_Oba_correction_eV": 0, "nearest_atoms": ["Al 0.78 0.45 1.27", "V -0.78 -0.45 -1.27", "C -0.88 -0.51 0.59", "C 0.80 -1.37 -1.87", "C -0.79 1.38 -1.87", "C -2.36 -1.36 -1.88", "C 2.37 -0.50 0.62", "C 0.76 2.30 0.62", "C 0.75 0.43 3.25"], "next_state_found": {"method": "HSE06, with r²SCAN's change to the finer mesh in its energy", "higher_by_eV": {"HSE06": 0.02}, "net_spin_μB": 0, "structure": "One Al lies on a 4-fold site of Si, with 4 C at 1.96 to 2.02 Å. One V lies on a 4-fold site of Si, with 4 C at 1.85 to 1.93 Å. Those two atoms are 3.09 Å apart."}}, {"method": "HSE06, with r²SCAN's change to the finer mesh in its energy", "charge": -1, "stable_for_fermi_levels_eV": [1.55, 2.57], "net_spin_μB": 1, "structure": "One Al lies on a 4-fold site of Si, with 4 C at 1.97 to 2.00 Å. One V lies on a 4-fold site of Si, with 4 C at 1.92 to 1.98 Å. Those two atoms are 3.09 Å apart. Its largest moments, in μB, are 1.00 on V.", "energy_eV": {"HSE06": -2172.105}, "of_which_Kumagai_Oba_correction_eV": 0.123, "nearest_atoms": ["Al 0.00 -0.88 1.27", "V 0.00 0.88 -1.27", "C 0.00 1.02 0.65", "C 1.61 -1.81 0.62", "C 1.61 -0.06 -1.90", "C -1.62 -1.82 0.62", "C -1.62 -0.06 -1.90", "C 0.00 2.77 -1.88", "C 0.00 -0.88 3.26"], "next_state_found": {"method": "HSE06, with r²SCAN's change to the finer mesh in its energy", "higher_by_eV": {"HSE06": 0.04}, "net_spin_μB": 1, "structure": "One Al lies on a 4-fold site of Si, with 4 C at 1.97 to 2.00 Å. One V lies on a 4-fold site of Si, with 4 C at 1.90 to 1.98 Å. Those two atoms are 3.05 Å apart. Its largest moments, in μB, are 0.99 on V."}}, {"method": "HSE06, with r²SCAN's change to the finer mesh in its energy", "charge": -2, "stable_for_fermi_levels_eV": [2.57, 3.14], "net_spin_μB": 2, "structure": "One Al lies on a 4-fold site of Si, with 4 C at 1.95 to 1.99 Å. One V lies on a 4-fold site of Si, with 4 C at 2.00 to 2.04 Å. Those two atoms are 3.12 Å apart. Its largest moments, in μB, are 1.84 on V.", "energy_eV": {"HSE06": -2169.535}, "of_which_Kumagai_Oba_correction_eV": 0.581, "nearest_atoms": ["Al 0.00 -0.89 1.28", "V 0.00 0.89 -1.28", "C 0.00 0.98 0.72", "C 1.61 -1.83 0.62", "C -1.62 -1.83 0.62", "C 0.00 -0.90 3.28", "C 0.00 2.81 -1.91", "C 1.67 -0.09 -1.91", "C -1.67 -0.09 -1.91"], "next_state_found": {"method": "HSE06, with r²SCAN's change to the finer mesh in its energy", "higher_by_eV": {"HSE06": 0.02}, "net_spin_μB": 2, "structure": "One V lies on a 4-fold site of Si, with 4 C at 1.97 to 2.07 Å. One Al lies on a 4-fold site of Si, with 4 C at 1.94 to 1.99 Å. Those two atoms are 3.08 Å apart. Its largest moments, in μB, are 1.84 on V."}}, {"method": "HSE06, with r²SCAN's change to the finer mesh in its energy", "charge": -3, "stable_for_fermi_levels_eV": null, "net_spin_μB": 3, "structure": "One V lies on a 4-fold site of Si, with 4 C at 1.98 to 2.06 Å. One Al lies on a 4-fold site of Si, with 4 C at 1.94 to 1.99 Å. Those two atoms are 3.08 Å apart. Its largest moments, in μB, are 2.02 on V.", "energy_eV": {"HSE06": -2165.492}, "of_which_Kumagai_Oba_correction_eV": 1.275}], "search": {"charges_tried": [-4, -3, -2, -1, 0, 1, 2], "r2SCAN_relaxations_in_the_small_cell": 416, "r2SCAN_relaxations_in_the_main_cell": 27, "HSE06_relaxations": 10}, "host_crystal": {"lattice": "relaxed in r²SCAN", "primitive_cell_Å": ["3.0775 0.0000 0.0000", "-1.5388 2.6652 0.0000", "0.0000 0.0000 10.0765"], "atoms_Å": ["Si 0.0000 0.0000 10.0762", "Si 0.0000 0.0000 5.0380", "Si 0.0000 1.7768 2.5194", "Si 1.5388 0.8884 7.5577", "C 0.0000 0.0000 1.8885", "C 0.0000 0.0000 6.9268", "C 0.0000 1.7768 4.4143", "C 1.5388 0.8884 9.4526"], "static_permittivity_in_r2SCAN_xx_yy_zz": [9.7, 9.7, 10.4], "supercells": {"small": {"atoms": 96, "nearest_image_Å": 10.7}, "main": {"atoms": 160, "nearest_image_Å": 12.3, "matrix": [[0, 4, 0], [2, -1, -1], [-5, -2, 0]], "k_point": [0.188, 0.145, 0.25]}, "large": {"atoms": 320, "nearest_image_Å": 15.9}}}, "run_times": ["search of many r²SCAN relaxations, four at a time, in the small cell, 11 runs (96 atoms): 637 to 2,275 s each on 16 vCPUs (AMD EPYC).", "r²SCAN relaxation, in the main cell, 31 runs: 28 to 102 s each on 8 vCPUs (AMD EPYC, Intel Xeon).", "HSE06 band edges, in the primitive cell (8 atoms): 8 s on 32 vCPUs (AMD EPYC).", "r²SCAN band edges, in the primitive cell, 2 runs (8 atoms): 6 to 10 s each on 32 vCPUs (AMD EPYC).", "HSE06 relaxation, in the main cell, 11 runs: 5 to 12 s each on one H100.", "r²SCAN single point, in the main cell on 2×2×2 k-points, 27 runs: 34 to 92 s each on 16 vCPUs (AMD EPYC).", "r²SCAN single point, in the main cell, 10 runs: 24 to 71 s each on 8 vCPUs (AMD EPYC).", "r²SCAN relaxation, in the large cell: 31 s on 32 vCPUs (AMD EPYC).", "r²SCAN relaxation, in the large cell, 3 runs: 4 to 7 s each on one H100."]}